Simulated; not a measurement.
{"step": "WO2Cl2* → WO2Cl* + Cl*", "covered_by": "H*, 9 in the cell, or 7.2 a nm²", "face": "tetragonal WSi₂(112)", "about": "Part of a network of reactions for the thermal atomic layer deposition of WSi2 on itself. The slab was cut from the crystal at rev-vdW-DF2's lattice (a = 3.226, c = 7.858 Å), and is 8.4 Å thick, with its lowest 57% of atoms held and Si outermost. In rev-vdW-DF2 it had the lowest surface energy of 19 endings of 9 low-index faces that aren't polar, each in its smallest cell, at chemical potentials midway between those of the film's equilibria with its two neighbouring solids. In rev-vdW-DF2's tests of this slab with Cl, CO and an adatom, a finer k-mesh than the energies' moved an energy of adsorption by up to 0.005 eV (0.3%), a wider cell (where the site was the same) by 0.04 eV (2.4%), and more held layers by 0.09 eV (5.5%), where the percentages are of those energies' mean size. Its outer atoms shift off their symmetric places, in patterns that lie within 0.02 eV a cell of one another. The film is taken to be this form of the crystal, though it may grow in another, or be amorphous.", "method": "Plane-wave PAW DFT in our DFT code. rev-vdW-DF2 made the structures and vibrations, from starts that learned potentials proposed, and r²SCAN+rVV10, optB88-vdW and RPBE are single points on those structures. optB88-vdW is close kin to rev-vdW-DF2, so their agreement shows little. RPBE has no dispersion, so it binds large fragments too weakly, to the slab and to each other. A star marks what is adsorbed. Energies are electronic, with no zero-point energy unless they say so. PET-MAD ran with D3 dispersion. The slab is W24Si60, with its lowest 48 atoms held, in a cell of 1.24 nm² by 25 Å, with a dipole correction. Its k-mesh is 2×2 shifted for structures and 3×3 for energies, which are extrapolated from a Gaussian smearing of 0.2 eV. Each energy had a search for lower electronic states. rev-vdW-DF2's also tested for a magnet, and the other methods have spin only where it found one. In a bond or a structure the slab's atoms are marked (s) and the layer's (l), and z is from the slab's highest atom under the layer alone. Atoms count as bonded within 1.22 times the sum of their covalent radii plus 0.1 Å, and hollows of different stacking aren't told apart. Wavenumbers are with the slab held still, so by the reduced mass the stretch of a bond to one of its atoms is too low, by up to about half where that atom is much the lighter. The layer is held still too, so the stretch of a heavy atom's bond to one of its light atoms can be several times too low. The layer's copies are spectators, and whatever the equation names is added to them. Every structure has that same count, which stay whole on the slab but are arranged anew, and its energy is taken against the layer alone, as its own search arranged it, which needn't be the lowest way. What is added can squeeze the spectators into the rest of a small cell, which can cost more than on a wide face at this coverage. Only a metal atom that is added, bare or in a complex, may bond to spectators, and not if one of its ligands is their like. Any other bond to one counts as another species, and so as another step. Whether such a layer would form, or last at a process's temperature, isn't tested here. Each reactant and product is at its lowest found, in a cell of its own with the whole layer. But WO2Cl2* was sought by landing the free molecule, so a lower form may lie behind a barrier. A path may pass through such a form, and the values still count from the given one.", "the_layer_alone_in_rev-vdW-DF2": {"copies_by_their_bonds": {"H to 1 Si": 6, "H to 1 W": 3}}, "search": "The learned potential PET-MAD began 18 scans and 40 guesses with the bonds half made, tried tops in 80 further arrangements of the spectators, and refined the lowest. DFT tried 2 of its lowest paths, and a lower one may exist. Moves between sites, of the spectators too, are taken to be faster than the step.", "known_errors": ["Against 15 barriers of small molecules on Ru, Rh, Ir and NiAl, derived from measurements (three are those of functionals that match molecular beams, one of them RPBE), the mean absolute error was 0.41 eV (46% of the mean size) in rev-vdW-DF2, 0.50 (55%) in r²SCAN+rVV10, 0.35 (39%) in optB88-vdW and 0.16 (18%) in RPBE. On average rev-vdW-DF2 put the 7 from the gas 0.56 eV (77%) too low, the 5 splittings on the surface 0.29 eV (31%) too low and the 3 recombinations 0.28 eV (22%) too high. In rev-vdW-DF2, 29 differences between them of over 0.2 eV (0.87 on average) were 58% off, and 86% had the right sign. So rev-vdW-DF2 missed our pass mark (0.2 eV and 25%, with differences under 50% off and 85% right in sign). RPBE met it. Trends between faces are barely tested. No measured case had a halogen, a precursor or a large ligand, or was on Mo or a silicide.", "In all 26 whole reactions that were checked against tabulated enthalpies (of metal halides, carbonyls and RuO₄), all four methods put the way from the gaseous precursor to the film too far uphill, by a mean 1.6 to 1.9 eV a molecule (47% to 57% of the mean size). Their spread doesn't show this error, and how it's shared among the steps is unknown.", "That check is of clean faces. Among spectators only two values were checked, water's binding among O on Ru and CO's barrier to burning among O on Rh (with 0.44 of a layer, against the measured 0.5), and the mean absolute error was 0.18 eV (20% of the mean size) in rev-vdW-DF2, 0.33 (37%) in r²SCAN+rVV10, 0.18 (21%) in optB88-vdW and 0.27 (30%) in RPBE. These are too few for a pass.", "A lower arrangement may exist. A fragment that is no step's reactant has seldom had such a start.", "Of 161 random states and tops on covered faces, a search twice as long from another seed found one lower by over 0.1 eV for 29 (18%), by 1.12 eV at most, and only a higher one for 25. It found one for 1 of the 2 that had none.", "In 14 random cases with no spin in the narrower cells, VASP's r²SCAN+rVV10 gave the saddles' heights over their two ends within 0.008 eV of this program's on average (1.0% of their mean size), and 0.04 eV at worst."], "outcome": "The top is a saddle that was converged on DFT's forces, with a negative curvature along its mode. DFT relaxations from its two sides gave the structures before and after it. Those could stop at 0.05 eV/Å, so either may be a shelf and no true minimum.", "top_above_the_reactants_eV": {"covered": {"rev-vdW-DF2": 0.76, "r²SCAN+rVV10": 0.81, "optB88-vdW": 0.7, "RPBE": 0.5, "range": "0.31 eV, 45% of their mean size (0.11 eV without RPBE)"}, "clean": {"r²SCAN+rVV10": 0.78, "optB88-vdW": 0.74, "RPBE": 0.47}}, "top_above_the_free_molecule_eV": {"covered": {"rev-vdW-DF2": -1.93, "r²SCAN+rVV10": -2.32, "optB88-vdW": -1.92, "RPBE": -0.51, "range": "1.81 eV, 108% of their mean size (0.40 eV without RPBE)", "signs": "agree"}, "clean": {"r²SCAN+rVV10": -2.54, "optB88-vdW": -2.23, "RPBE": -0.98}}, "rise_of_the_top_from_the_clean_face_eV": {"r²SCAN+rVV10": 0.22, "optB88-vdW": 0.31, "RPBE": 0.47, "signs": "agree"}, "entrance": "PET-MAD pressed the molecule through the layer onto the slab and lifted it off in several ways, and DFT relaxed only the highest point of the lowest one or two, with the height of its centre held and springs that keep its bonds from stretching far, which can raise it. A point whose layer then moved by over 0.8 Å is passed over, so the easiest way in may be lower. It lay 1.8 Å from the slab, and at -0.21 eV against the free molecule in rev-vdW-DF2. So no clear barrier over the gas was seen, but the potential may hide one further in. In rev-vdW-DF2 it takes 0.9 eV/Å to hold it there, so it's on a steep slope, and the top lies elsewhere. The layer moved by up to 0.6 Å in that relaxation, so a point further in may lie higher.", "rates": {"about": "By transition-state theory, at kT/h over the highest in free energy of the top and the two sides, with no tunnelling, diffusion or count of equivalent paths. Where two fragments meet, a constant is per site, and is to be multiplied by both coverages. The adsorbate's atoms vibrate harmonically on a rigid slab, with imaginary modes and those under 50 cm⁻¹ raised to that, which understates the entropy of what is loosely bound. They leave out the layer's own vibrations and the entropy of its arrangements. The products apart have no energy here, so no rise to them is counted.", "°C": [200, 300, 400], "forward": {"rev-vdW-DF2_zero_point_change_to_the_top_eV": -0.01, "rev-vdW-DF2_prefactor_over_the_top_at_300_°C_per_s": "8.1e+12", "log10_rate_constant_per_s": {"rev-vdW-DF2": [4.9, 6.3, 7.3], "r²SCAN+rVV10": [4.3, 5.9, 6.9], "optB88-vdW": [5.5, 6.8, 7.7], "RPBE": [7.6, 8.6, 9.2], "range": [3.3, 2.7, 2.3], "range_without_RPBE": [1.2, 0.9, 0.8]}}, "from_the_gas": {"about": "Of an ideal gas that is trapped at every collision, and then either leaves or takes this step, on 15 sites a nm². It assumes a free way to where the path begins, which may be a ready hole in the layer, so the real chance may be orders of magnitude lower.", "collisions_per_site_and_s_at_10_Pa": [4800.0, 4300.0, 4000.0], "log10_chance_per_collision_if_the_way_in_is_free": {"rev-vdW-DF2": [0.0, 0.0, 0.0], "r²SCAN+rVV10": [0.0, 0.0, 0.0], "optB88-vdW": [0.0, 0.0, 0.0], "RPBE": [-0.8, -1.5, -2.0], "range": [0.8, 1.5, 2.0], "range_without_RPBE": [0.0, 0.0, 0.0]}}}, "in_rev-vdW-DF2": {"apart": {"WO2Cl2*": "W to 3 Si and 1 W; O to 1 Si (×2)"}, "along_the_path": {"before": {"eV_against_the_top_on_the_structures_mesh": -0.09, "parting_W1–Cl2_Å": 2.67, "bonded": "W to 2 Si and 1 W; Cl to 1 Si; O to 1 Si"}, "top": {"eV_against_the_top_on_the_structures_mesh": 0.0, "parting_W1–Cl2_Å": 3.46, "bonded": "W to 1 Si and 1 W; Cl to 1 Si; O to 1 Si"}, "after": {"eV_against_the_top_on_the_structures_mesh": -0.06, "parting_W1–Cl2_Å": 4.06, "bonded": "W to 2 Si and 1 W; Cl to 1 Si; O to 1 Si"}}, "at_the_top": {"bonds_to_the_slab_Å": {"W1–W(s)": [2.64], "W1–Si(s)": [2.65], "Cl2–Si(s)": [2.11], "O5–Si(s)": [1.71]}, "own_bonds_Å": {"W1–Cl3": 2.29, "W1–O4": 1.72, "W1–O5": 1.87}, "bader_charge_e": -1.5, "bader_charges_e": {"W1": 1.84, "Cl2": -0.72, "Cl3": -0.5, "O4": -0.85, "O5": -1.27}, "work_function_eV": {"the_layer_alone": 4.82, "with_it": 4.93}, "wavenumbers_cm-1": "37 46 78 93 102 116 135 178 222 277 304 378 557 687 946", "to_the_nearest_spectators_Å": ["O5–H(l) 2.91", "Cl3–H(l) 3.09", "O4–H(l) 3.37"], "structure_Å": "W1 0.00 0.00 1.44; Cl2 2.96 1.64 2.12; Cl3 -0.43 1.88 2.66; O4 1.28 -1.02 1.95; O5 -1.56 -1.03 1.57; W(s) 0.10 0.25 -1.19; Si(s) -1.85 -1.09 -0.12; Si(s) 2.52 1.66 0.06; H(l) -3.36 -3.04 0.47; H(l) 0.13 3.51 0.10; H(l) 3.21 -3.33 0.43"}}, "doubts": ["Some of these results are doubtful; see the notes after them."], "notes_on_the_results": {"doubts": ["On PET-MAD 13 of 112 starts of WO2Cl2* on the clean face broke up, so it may split as it lands. Its state is only the lowest that stayed whole.", "On a rigid slab the saddle has no imaginary mode, so its lowest one is left out of the rates."]}, "run_times": ["a search for a fragment's layers with the learned potential PET-MAD (113 atoms): 2,451 s on 16 vCPUs (AMD EPYC).", "anneals by molecular dynamics, and relaxations with a learned potential, and not DFT (93 atoms): 118 s on one shared H100.", "relaxations with a learned potential, and not DFT (93 atoms): 2 s on one shared H100.", "rev-vdW-DF2 relaxation of a slab in our DFT code, 5 runs (93 atoms): 58 to 97 s each on 16 vCPUs (AMD EPYC, Intel Xeon).", "rev-vdW-DF2 single point on a slab in our DFT code, with a search for lower electronic states, 4 runs (93 to 98 atoms): 22 to 226 s each on 16 vCPUs (AMD EPYC).", "a search for a fragment's poses with the learned potential PET-MAD (89 atoms): 1,208 s on 16 vCPUs (AMD EPYC).", "a search for a step's saddles with the learned potential PET-MAD, 2 runs (89 to 98 atoms): 828 to 1,826 s each on 16 vCPUs (AMD EPYC, Intel Xeon).", "a search for a fragment's poses among spectators with the learned potential PET-MAD (98 atoms): 966 s on 16 vCPUs (Intel Xeon).", "rev-vdW-DF2 search for a saddle and its ends in our DFT code, with the learned potential PET-MAD choosing the steps (98 atoms): 466 s on 16 vCPUs (AMD EPYC).", "r²SCAN+rVV10 single point on a slab in our DFT code, with a search for lower electronic states, 2 runs (93 to 98 atoms): 100 s each on 16 vCPUs (AMD EPYC).", "optB88-vdW single point on a slab in our DFT code, with a search for lower electronic states, 2 runs (93 to 98 atoms): 29 to 32 s each on 16 vCPUs (AMD EPYC).", "RPBE single point on a slab in our DFT code, with a search for lower electronic states, 2 runs (93 to 98 atoms): 25 to 145 s each on 16 vCPUs (AMD EPYC, Intel Xeon).", "rev-vdW-DF2 force constants of an adsorbate by finite differences in our DFT code (98 atoms): 1,252 s on 16 vCPUs (Intel Xeon)."]}